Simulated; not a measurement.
{"material": "amorphous Sb₄₉Ge₁₄Se₂₀Te₁₇", "family": "selector and phase-change alloys", "design": {"base": "Sb", "second": "Ge", "second_percent": 14, "third": "Se", "third_percent": 20, "fourth": "Te", "fourth_percent": 17}, "nominal_atomic_percent": {"Ge": 14.0, "Sb": 49.0, "Se": 20.0, "Te": 17.0}, "method": "One cell of this glass, which learned potentials quenched from the melt and DFT then relaxed. One cell's values scatter about the glass's. The melts were cooled under a load, which was chosen to bring six trial glasses near their measured densities. So fast a quench leaves more disorder than a real glass has, and the composition may really crystallise or unmix. The cells were relaxed in r²SCAN+rVV10 at one k-point, without spin, first by VASP and then more tightly by our DFT code, which moved this cell's atoms by up to 0.11 Å. The density, the neighbours, the spectrum and HSE06's levels are our DFT code's, of the cells as it left them. The moduli, the formation energy and any dielectric constant are VASP's, of the cells as VASP had left them. A cell counts as relaxed if no force is over 0.15 eV/Å. A learned potential proposes how the ions follow a strain or a field, and directions in which it slides are pinned. That can leave one cell's modulus a fifth too high. The moduli are Voigt's averages, an upper bound. Neighbours are counted within 0.4 Å of the sum of their covalent radii but not across four-membered rings, and their means are over the atoms. The mean bond length averages each kind of bond's median. The formation energy is from the elements' crystals and molecules, whose runs had their own cutoff and k-meshes, with no correction. The electrons' responses are plain r²SCAN's. The spectrum is our DFT code's, of independent electrons on a 2×2×2 mesh, with the empty bands raised by HSE06's shift. Tauc's line is fitted where α is 100,000 to 400,000 per cm. The index is at 1550 nm, from that spectrum alone. The index leaves out the defects' absorption, below the Tauc gap or under 0.25 eV in r²SCAN. A nearly gapless cell's index can be a fifth from the others'. In plain r²SCAN this cell's gap is 0.30 eV at Γ, but it has none on the spectrum's mesh, so a gap at Γ overstates its band gap.", "check_against_measurements": {"summary": "Against measurements on chalcogenide films and glasses, this method's mean error, and its root-mean-square error in a change, were: density 3% low and 4% (32 cases, and 1 with no value); Young's modulus 14% low and 20% (32 cases); index 7% high and 11% (18 cases); dielectric constant κ 4% high and 24% (8 cases, and 2 with no value); Tauc gap 22% low and 29% (27 cases). Over amorphous materials of all sorts, they were 1% high and 2% for 50 bond lengths, and 1% high and 13% for 53 coordination numbers. Between like materials the Tauc gap did no better than predicting no change. There were too few cases to judge dielectric constant κ. No formation energy or thermal conductivity was compared. The check didn't have our DFT code's relaxation, spectra and levels, so the errors with those are untested.", "properties": {"density": {"bar": "met", "least_change_taken_as_resolved": "10%"}, "Young's modulus": {"bar": "missed, with an error in a change of 20%, against a bar of 13% and 44% for predicting no change", "least_change_taken_as_resolved": "22%"}, "refractive index": {"bar": "missed, with an error in a change of 11%, against a bar of 3.5% and 22% for predicting no change", "least_change_taken_as_resolved": "13%"}, "mean bond length": {"bar": "missed, with an error in a change of 2.7% among films, against a bar of 2% and 22% for predicting no change", "least_change_taken_as_resolved": "4%"}, "mean coordination number": {"bar": "missed, with an error in a change of 13% (15% among films), against a bar of 10% and 69% for predicting no change", "least_change_taken_as_resolved": "17%"}}, "failed": {"Tauc gap, between like materials": "an error in a change of 29%, against a bar of 9% and 24% for predicting no change"}}, "atoms_in_the_cell": {"Ge": 14, "Sb": 48, "Se": 20, "Te": 17}, "density_g_per_cm3": 5.742, "youngs_modulus_gpa": null, "mean_coordination": 2.97, "mean_bond_length_angstrom": 2.764, "formation_energy_ev_per_atom": 0.008, "refractive_index": 5.098, "bulk_modulus_gpa": null, "shear_modulus_gpa": null, "hse06_gap_between_levels_at_gamma_ev": 0.404, "failures": ["It gave no response to a field. As VASP had left it, its gap in r²SCAN is under 0.25 eV, which is too narrow for a finite field."], "structure_from_the_learned_potential": {"cubic_cell_side_angstrom": 14.528, "positions_angstrom": {"Ge": [[13.878, 6.421, 7.403], [9.691, 11.185, 3.428], [12.31, 5.623, 5.717], [6.928, 5.997, 1.271], [11.672, 11.214, 11.944], [4.765, 2.837, 6.484], [1.17, 7.739, 4.224], [8.11, 9.255, 1.033], [3.122, 9.517, 11.559], [7.385, 7.913, 4.342], [9.186, 4.961, 10.126], [14.195, 3.85, 3.44], [2.12, 10.174, 0.016], [7.986, 10.549, 7.11]], "Sb": [[8.842, 12.764, 13.379], [4.93, 10.72, 9.902], [7.422, 0.553, 12.36], [0.078, 1.193, 0.699], [7.261, 4.64, 12.001], [4.651, 0.608, 8.025], [7.643, 13.646, 5.338], [14.103, 11.868, 5.625], [9.195, 4.066, 7.616], [5.101, 12.426, 1.75], [2.773, 6.034, 12.832], [2.39, 3.525, 3.246], [13.788, 13.06, 9.445], [3.939, 6.5, 9.129], [0.997, 0.702, 6.11], [1.862, 6.666, 6.606], [12.513, 9.533, 5.048], [6.099, 4.839, 7.601], [9.815, 6.505, 6.157], [11.064, 0.519, 13.777], [0.844, 5.737, 0.52], [1.606, 3.86, 9.297], [1.799, 9.418, 7.628], [2.142, 3.128, 0.281], [13.389, 12.86, 2.987], [4.655, 8.907, 7.652], [10.435, 5.37, 1.201], [1.96, 10.426, 4.962], [9.481, 11.909, 10.666], [5.584, 2.392, 3.912], [13.514, 5.146, 9.69], [10.307, 1.059, 2.107], [1.536, 7.535, 10.664], [10.403, 8.439, 8.217], [4.204, 0.105, 0.164], [3.136, 13.267, 6.466], [7.293, 9.494, 10.981], [13.553, 8.345, 12.893], [6.619, 1.63, 0.819], [11.873, 2.936, 8.708], [4.983, 14.073, 4.263], [2.904, 0.247, 10.367], [6.936, 13.472, 8.211], [0.102, 14.156, 12.034], [5.114, 13.379, 12.201], [6.507, 11.063, 13.453], [8.332, 1.154, 9.59], [2.176, 3.389, 6.309]], "Se": [[13.368, 10.652, 10.374], [7.658, 8.229, 7.972], [8.129, 14.03, 1.659], [2.074, 12.527, 9.315], [11.199, 9.388, 13.389], [12.002, 10.713, 2.442], [8.313, 5.142, 2.977], [0.71, 1.392, 9.167], [10.36, 10.861, 5.865], [3.885, 8.742, 13.786], [10.507, 3.148, 10.972], [9.578, 8.675, 2.931], [13.206, 8.677, 7.694], [2.593, 11.485, 1.914], [6.072, 8.13, 2.064], [2.181, 3.531, 11.991], [11.418, 14.145, 4.045], [0.146, 9.024, 0.685], [12.877, 2.898, 1.678], [1.884, 11.384, 12.513]], "Te": [[10.835, 14.033, 9.437], [9.434, 3.21, 14.218], [10.752, 6.983, 10.579], [8.697, 7.001, 14.035], [12.719, 3.054, 5.51], [5.271, 6.01, 5.19], [12.782, 5.707, 13.46], [13.349, 6.414, 3.37], [5.119, 4.434, 0.333], [5.825, 2.879, 10.309], [2.87, 6.544, 2.626], [5.735, 7.025, 11.386], [6.395, 10.515, 4.938], [13.279, 2.045, 12.604], [12.909, 12.692, 13.789], [8.2, 1.908, 4.92], [1.7, 0.587, 3.282]]}}, "structure_relaxed_by_dft": {"cubic_cell_side_angstrom": 14.531, "positions_angstrom": {"Ge": [[13.955, 6.369, 7.29], [9.578, 11.03, 3.504], [12.29, 5.572, 5.692], [6.982, 5.966, 1.293], [11.694, 11.131, 11.824], [4.822, 2.808, 6.517], [1.1, 7.791, 4.198], [8.16, 9.248, 1.145], [3.187, 9.483, 11.632], [7.419, 7.737, 4.409], [9.138, 5.045, 10.193], [14.163, 3.847, 3.417], [1.961, 10.258, 0.016], [8.067, 10.692, 7.0]], "Sb": [[8.951, 12.648, 13.233], [5.01, 10.75, 10.006], [7.59, 0.494, 12.383], [0.07, 1.157, 0.637], [7.211, 4.722, 12.082], [4.717, 0.552, 8.039], [7.557, 13.539, 5.23], [14.157, 11.692, 5.385], [9.2, 4.281, 7.645], [4.776, 12.442, 1.894], [2.713, 6.061, 12.893], [2.352, 3.57, 3.243], [13.785, 12.999, 9.399], [3.748, 6.444, 9.123], [0.988, 0.627, 6.141], [1.985, 6.683, 6.574], [12.52, 9.423, 4.768], [6.004, 4.918, 7.625], [9.881, 6.652, 6.234], [10.948, 0.641, 13.944], [0.747, 5.718, 0.523], [1.488, 3.878, 9.331], [2.027, 9.51, 7.43], [2.107, 3.142, 0.274], [13.252, 12.893, 2.899], [4.747, 8.844, 7.837], [10.548, 5.467, 1.164], [2.12, 10.4, 4.703], [9.549, 11.822, 10.454], [5.834, 2.483, 3.825], [13.439, 5.312, 9.709], [10.185, 1.072, 2.424], [1.511, 7.543, 10.72], [10.577, 8.658, 8.283], [4.29, 0.221, 0.272], [3.166, 13.263, 6.509], [7.281, 9.571, 11.321], [13.522, 8.384, 13.012], [6.757, 1.645, 1.005], [11.832, 3.094, 8.691], [4.904, 14.208, 4.28], [2.939, 0.296, 10.329], [6.965, 13.221, 8.182], [0.078, 14.028, 12.02], [5.144, 13.494, 12.31], [6.479, 11.22, 13.615], [8.243, 1.082, 9.606], [2.23, 3.283, 6.357]], "Se": [[13.329, 10.558, 10.172], [7.916, 8.574, 8.2], [8.187, 13.95, 1.798], [2.24, 12.525, 9.358], [11.141, 9.377, 13.365], [11.79, 10.815, 2.281], [8.394, 5.034, 2.928], [0.673, 1.391, 9.157], [10.472, 10.786, 5.926], [3.807, 8.858, 13.97], [10.42, 3.094, 10.899], [9.667, 8.508, 2.97], [13.324, 8.668, 7.299], [2.159, 12.0, 1.628], [6.126, 8.061, 2.152], [2.31, 3.555, 11.896], [11.409, 14.123, 4.231], [0.069, 9.025, 0.809], [12.904, 2.826, 1.664], [1.721, 11.263, 12.427]], "Te": [[10.983, 14.008, 9.328], [9.587, 3.215, 14.205], [10.72, 7.086, 10.598], [8.636, 7.053, 14.004], [12.726, 2.992, 5.468], [5.254, 5.901, 5.114], [12.735, 5.707, 13.398], [13.162, 6.317, 3.276], [5.203, 4.379, 0.355], [5.909, 2.824, 10.367], [2.809, 6.577, 2.596], [5.739, 7.075, 11.41], [6.395, 10.362, 4.973], [13.188, 1.916, 12.592], [12.873, 12.6, 13.692], [8.306, 1.812, 5.065], [1.626, 0.617, 3.285]]}}, "structure_as_vasp_had_left_it": {"cubic_cell_side_angstrom": 14.536, "positions_angstrom": {"Ge": [[13.913, 6.353, 7.282], [9.586, 11.038, 3.495], [12.237, 5.571, 5.682], [6.973, 5.983, 1.282], [11.701, 11.148, 11.843], [4.818, 2.808, 6.534], [1.076, 7.846, 4.178], [8.152, 9.274, 1.151], [3.179, 9.476, 11.626], [7.407, 7.722, 4.404], [9.117, 5.037, 10.194], [14.161, 3.866, 3.429], [2.017, 10.245, 0.047], [8.046, 10.675, 6.987]], "Sb": [[8.941, 12.668, 13.254], [5.003, 10.748, 9.99], [7.569, 0.508, 12.37], [0.062, 1.155, 0.661], [7.189, 4.734, 12.09], [4.777, 0.549, 8.056], [7.595, 13.528, 5.215], [14.13, 11.707, 5.437], [9.163, 4.286, 7.635], [4.87, 12.459, 1.882], [2.722, 6.05, 12.89], [2.352, 3.584, 3.246], [13.845, 13.006, 9.436], [3.679, 6.413, 9.109], [1.004, 0.599, 6.13], [1.935, 6.672, 6.546], [12.515, 9.413, 4.79], [5.992, 4.929, 7.645], [9.84, 6.682, 6.25], [10.965, 0.621, 13.91], [0.759, 5.729, 0.535], [1.478, 3.865, 9.323], [1.995, 9.493, 7.474], [2.111, 3.14, 0.277], [13.293, 12.875, 2.907], [4.726, 8.81, 7.833], [10.545, 5.491, 1.117], [2.112, 10.449, 4.774], [9.552, 11.843, 10.467], [5.875, 2.502, 3.87], [13.424, 5.294, 9.71], [10.23, 1.085, 2.369], [1.47, 7.542, 10.742], [10.581, 8.68, 8.307], [4.303, 0.229, 0.266], [3.215, 13.264, 6.512], [7.278, 9.574, 11.313], [13.555, 8.418, 13.042], [6.771, 1.669, 1.006], [11.816, 3.071, 8.667], [4.94, 14.219, 4.282], [2.931, 0.316, 10.306], [7.021, 13.142, 8.158], [0.115, 14.041, 12.067], [5.125, 13.503, 12.291], [6.461, 11.226, 13.606], [8.29, 1.05, 9.595], [2.219, 3.273, 6.356]], "Se": [[13.357, 10.559, 10.217], [7.906, 8.586, 8.223], [8.198, 13.973, 1.771], [2.232, 12.522, 9.361], [11.153, 9.383, 13.377], [11.807, 10.803, 2.299], [8.388, 5.043, 2.912], [0.646, 1.37, 9.127], [10.455, 10.796, 5.937], [3.832, 8.821, 13.954], [10.389, 3.064, 10.875], [9.668, 8.513, 2.965], [13.3, 8.663, 7.326], [2.256, 11.973, 1.666], [6.114, 8.074, 2.146], [2.279, 3.531, 11.896], [11.438, 14.136, 4.194], [0.1, 9.053, 0.851], [12.903, 2.85, 1.665], [1.762, 11.282, 12.476]], "Te": [[11.007, 14.022, 9.328], [9.579, 3.209, 14.191], [10.723, 7.07, 10.605], [8.621, 7.085, 13.993], [12.722, 2.989, 5.475], [5.231, 5.928, 5.129], [12.753, 5.73, 13.397], [13.139, 6.33, 3.277], [5.193, 4.387, 0.35], [5.927, 2.824, 10.358], [2.802, 6.602, 2.605], [5.717, 7.068, 11.341], [6.363, 10.345, 4.979], [13.21, 1.932, 12.596], [12.883, 12.617, 13.725], [8.353, 1.792, 5.08], [1.66, 0.62, 3.274]]}}, "notes_on_the_results": {"why_null": "Values of youngs_modulus_gpa, bulk_modulus_gpa and shear_modulus_gpa that aren't known to be sound are left out."}, "run_times": ["melt and quench on a learned NEP in LAMMPS, and an anneal on PET-MAD-S 1.6, 6 runs (99 to 101 atoms): 1,098 to 1,728 s each on 4 vCPUs (AMD EPYC).", "r²SCAN+rVV10 relaxation in our DFT code, 6 runs (99 to 101 atoms): 233 to 567 s each on 8 vCPUs (Intel Xeon).", "r²SCAN optical spectrum and HSE06 levels in our DFT code, 6 runs (99 to 101 atoms): 121 to 156 s each on 16 vCPUs (AMD EPYC)."]}